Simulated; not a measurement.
{"formula": "C16H12N2O5Zn", "space_group": "P2_1", "property": "band gap under pressure", "method": {"name": "r²SCAN+rVV10, from cells of slightly less and more volume with the shape and atoms relaxed, at 0 K", "program": "dft", "known_error": "In our tests of r²SCAN on nine mostly stiff crystals without moments, the gap's dE/d ln V was on average 1.0 eV from the measured one and its dE/dP 7 meV per GPa, though a soft crystal's error per GPa can be many times that."}, "notes": ["Its molecules, chains or layers are only weakly bound to one another, so the modulus, and any slope per GPa, is rough.", "The remaining notes are on the crystal's structure and ground state.", "The gap in r²SCAN+rVV10 is typically 20 to 30% too narrow, by our tests."], "caution": "Some of these results are doubtful; see the notes after them.", "values": {"gap_slope_with_pressure_meV_per_GPa": null, "gap_slope_with_log_volume_eV": null, "least_direct_gap_slope_with_log_volume_eV": null, "hydrostatic_bulk_modulus_GPa": 11.9}, "structure": {"cell": {"a": 10.053, "b": 6.975, "c": 9.998, "beta": 93.51}, "sites": [["N", "2a", 0.1088, -0.0054, 0.1508], ["N", "2a", 0.3464, 0.9826, 0.0421], ["H", "2a", -0.0928, -0.004, 0.7295], ["H", "2a", 0.0001, 0.5011, 0.6841], ["H", "2a", 0.1291, 0.3199, 0.5822], ["H", "2a", 0.189, 0.6582, 0.5739], ["H", "2a", 0.2224, 0.497, 0.0681], ["H", "2a", 0.2212, 0.4981, 0.8152], ["H", "2a", 0.1269, 0.9838, 0.6271], ["H", "2a", 0.422, 0.4619, 0.1863], ["H", "2a", 0.4504, 0.4727, 0.9369], ["H", "2a", 0.3771, 0.9687, 0.6577], ["H", "2a", 0.5047, 0.8464, 0.3613], ["H", "2a", 0.476, 0.5623, 0.6143], ["Zn", "2a", 0.3056, 0.9843, 0.2456], ["C", "2a", 0.0067, 0.4975, 0.7927], ["C", "2a", -0.0087, -0.0073, 0.9324], ["C", "2a", -0.0004, -0.0098, 0.7906], ["C", "2a", 0.1305, 0.4956, 0.0051], ["C", "2a", 0.1296, 0.497, 0.8673], ["C", "2a", 0.1092, -0.0087, 0.0162], ["C", "2a", 0.1938, 0.3723, 0.5074], ["C", "2a", 0.2275, 0.5569, 0.5028], ["C", "2a", 0.1198, 0.9837, 0.7351], ["C", "2a", 0.2412, 0.2252, 0.4154], ["C", "2a", 0.236, 0.9853, 0.958], ["C", "2a", 0.3226, 0.6464, 0.4116], ["C", "2a", 0.2412, 0.9806, 0.8172], ["C", "2a", 0.3681, 0.9723, 0.7653], ["C", "2a", 0.52, 0.4696, 0.1477], ["C", "2a", 0.4648, 0.9751, -0.0095], ["O", "2a", 0.2191, 0.0509, 0.4405], ["O", "2a", 0.2772, 0.704, 0.2982], ["O", "2a", 0.2994, 0.2743, 0.3116], ["O", "2a", 0.44, 0.6695, 0.4596], ["O", "2a", 0.5058, 0.9693, 0.3121]], "relaxed_in": "r²SCAN+rVV10", "starting_structure": "a measured one from the Crystallography Open Database"}, "ground_state": {"method": "r²SCAN+rVV10", "program": "dft", "energy_above_hull_meV_per_atom": 189, "band_gap_eV": 2.93, "magnetic_order": "none"}, "notes_on_the_results": {"notes": ["With 2% less and more volume (steps of 0.02 in ln V), and the shape and atoms relaxed, the pressure changes by +0.25 and −0.23 GPa, which is a bulk modulus of 11.9 GPa. Each 1% of volume changes a by 0.57%, b by 0.60% and c by −0.17%, and the angles too.", "The r²SCAN+rVV10 gap changes by −43 meV when squeezed and by +4 meV when stretched. Those make no single slope. The squeezed side alone gives a dE/d ln V of 2.13 eV and the stretched side 0.22, and neither counts as a result.", "The least direct gap changes by −35 meV when squeezed and by +5 meV when stretched. Those make no single slope. The squeezed side alone gives a dE/d ln V of 1.76 eV and the stretched side 0.24, and neither counts as a result.", "The remaining notes are on the crystal's structure and ground state.", "The crystal's relaxation moved far from the starting structure.", "Its volume ends 7% smaller than in the measured structure from which it began. The calculation leaves out thermal and zero-point expansion."]}, "run_times": {"this_property": ["r²SCAN+rVV10 relaxation in a fixed cell, 9 runs (72 atoms, 54 k-points): from 21 s (1 step) to 4.0 min (10 steps) on 16 vCPUs, summing to 21 min.", "r²SCAN+rVV10 single point with band energies, 3 runs (72 atoms, 18 k-points): from 39 s (bands at 28 k-points) to 44 s (bands at 27 k-points) on 16 vCPUs (Intel Xeon), summing to 2.1 min.", "Together these used 6.1 vCPU-hours."]}}